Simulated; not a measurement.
{"formula": "Rb2Ag2SnTe4", "space_group": "Fmm2", "property": "Mössbauer parameters", "of": {"nucleus": "119Sn"}, "method": {"name": "r²SCAN+rVV10", "program": "dft", "known_error": "In our tests its isomer shifts missed 27 measured ones by 0.12 mm/s on average, and its splittings were typically a quarter off, and too large for tin(II)."}, "notes": ["The parameters are for atoms at rest. Velocities are for the γ ray of 23.87 keV. The splitting has the sign of eQVzz, for the excited level's tabulated quadrupole moment Q of −132 mb (Stone, IAEA, INDC(NDS)-0833, 2021).", "The isomer shift is against CaSnO₃ or SnO₂, from the density at the nucleus by a straight line that is fitted to the measured shifts of 27 sites. How well it ranks similar crystals hasn't been tested.", "Spin–orbit coupling is left out, which can move the gradients at and beside Sn and Te. In our tests it moved some heavy elements' by next to nothing, and Bi's in Bi₂Se₃ by over half.", "The remaining notes are on the crystal's structure and ground state.", "r²SCAN+rVV10 puts Cu's and Ag's filled d levels too high, so such a compound's gap is typically 0.6 to 1.1 eV too narrow, and can close."], "values": {"sites": {"Sn": {"isomer_shift_mm_per_s": 1.88, "quadrupole_splitting_mm_per_s": 0.08, "Vzz_1e21_V_per_m2": -0.89, "asymmetry": 0.59, "Vzz_axis": "along c"}}}, "structure": {"cell": {"a": 12.515, "b": 12.537, "c": 7.62}, "sites": [["Rb", "8b", 0.25, 0.25, 0], ["Ag", "8d", 0.1137, 0, 0.092], ["Sn", "4a", 0, 0, 0.5175], ["Te", "8c", 0, 0.1695, 0.2788], ["Te", "8d", 0.1749, 0, 0.7414]], "relaxed_in": "r²SCAN+rVV10", "starting_structure": "a calculated one, made by putting other elements into a structure from the Materials Project or the Crystallography Open Database and relaxing it with the learned potential PET-OMat"}, "ground_state": {"method": "r²SCAN+rVV10", "program": "dft", "energy_above_hull_meV_per_atom": 0, "magnetic_order": "none"}, "notes_on_the_results": {"notes": ["By Löwdin's projections, Sn's valence shell holds 1.39 s and 2.28 p electrons, of which the p orbital along the axis of Vzz holds 0.75 electrons, and the two across it 0.76 each on average. These counts move charge from anions to cations, so they compare only between sites with like neighbours, and to about 0.03 electron. In our tests an imbalance of under 0.2 electron followed the gradient poorly. In a few test crystals an s electron was worth about +3.6 mm/s of shift, and a p electron −0.4."]}, "run_times": {"this_property": ["r²SCAN+rVV10 single point with electric field gradients (9 atoms, 5×5×5 k-mesh): 28 s on 4 vCPUs (AMD EPYC).", "r²SCAN+rVV10 single point (9 atoms, 5×5×5 k-mesh): 34 s on 4 vCPUs (AMD EPYC).", "Together these used 4.1 vCPU-minutes."]}}